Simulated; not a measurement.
{"formula": "CaY5Ru4", "space_group": "P4/mmm", "property": "optical response and colour of a metal", "method": {"name": "r²SCAN", "program": "dft", "known_error": "In our tests on 21 metals, its reflectance near 633 nm missed the measured one by 4 percentage points in the median, but by 19 to 28 in copper, TiN and AuAl₂, and in an earlier test by 38 in VN."}, "notes": ["The spectrum is that of independent particles, without local fields or spin–orbit coupling. The free electrons' damping isn't calculated, but taken as 0.1 eV. The transitions between bands are smeared by 0.1 eV, and their lifetimes, which would smooth peaks and dips, are left out.", "A reflectance is a flat surface's at normal incidence, and the colour is that of its mirror reflection in daylight. They and ε are means over polarisations. The film is free-standing and has that mean ε, and the sunlight is AM1.5G. The sphere is far smaller than the wavelength, and a value for a range is a mean over photon energy. The dip is the lowest clear local minimum from 390 to 750 nm, and its place is only rough.", "The lowest plasmon is taken as the first energy at which ε₁ rises through zero with an ε₂ under 2, or under 5 if that zero is sharp. The strongest peak of energy loss can lie far higher. Over 8 eV ε₁ often grazes zero, so the plasmon can be many eV wide, and another zero could have counted. Its energy hasn't been tested against measurement."], "structure": {"cell": {"a": 3.424, "c": 19.577}, "sites": [["Ca", "1a", 0, 0, 0], ["Y", "1d", 0.5, 0.5, 0.5], ["Y", "2h", 0.5, 0.5, 0.1591], ["Y", "2h", 0.5, 0.5, 0.3284], ["Ru", "2g", 0, 0, 0.2373], ["Ru", "2g", 0, 0, 0.4136]], "relaxed_in": "r²SCAN", "starting_structure": "a calculated one from the Alexandria database"}, "values": {"unscreened_plasma_energy_of_free_electrons_eV": 4.54, "least_unscreened_plasma_energy_over_polarisations_eV": 4.04, "polarisation_of_plasmon_and_onset": "across c", "lowest_plasmon_eV": 11.43, "interband_onset_eV": null, "reflectance_percent": {"450 nm": 37, "550 nm": 45, "633 nm": 50, "650 nm": 51}, "permittivity_at_633_nm": {"ε1": -2.3, "ε2": 13}, "dip_in_reflectance": {"wavelength_nm": 400, "reflectance_percent": 35}, "interband_ε2": {"0.5 eV": 70, "0.75 eV": 34, "1 eV": 21, "1.25 eV": 18, "1.5 eV": 14, "2 eV": 12, "3 eV": 8.9, "5 eV": 7.3}, "plasmonic_quality_−ε1/ε2_at_633_nm": 0.18, "colour_CIELAB": {"L*": 74, "a*": 1, "b*": 10, "C*": 10}, "sunlight_absorbed_by_an_opaque_piece_percent": 43, "daylight_through_a_10_nm_film_percent": 38, "width_of_hyperbolic_range_eV": 0.0, "absorption_of_a_small_sphere_in_water_um2_per_um3": {"400 to 700 nm": 22, "700 to 1350 nm": 7.7}, "mean_interband_ε2_from_800_to_2500_nm": 27}, "ground_state": {"method": "r²SCAN", "program": "dft", "energy_above_hull_meV_per_atom": 28, "magnetic_order": "none"}, "notes_on_the_results": {"notes": ["The free electrons' plasma energy is 4.54 eV (4.8 across c and 4.0 along c). The plasmon is given for light polarised across c, where the crystal conducts best. That polarisation's ε₁ first rises through zero at 2.50 eV, but with an ε₂ of 10 that is too damped to count as a plasmon. The lowest zero that is sharp, or has little loss, is the plasmon at 11.43 eV.", "Up to 8 eV, the mean ε₂ of the transitions between bands has a local peak of 13 at 4.1 eV. For light polarised across c, the ε₂ of the transitions between bands is already over 1 at 0.3 eV, the lowest energy that is looked at, so no onset is given. A clear window, in which it stays under 1 just above the plasmon, is looked for only where the plasmon lies under 5 eV.", "At 633 nm, depending on the polarisation, it reflects 50% across c and 52% along c, a contrast of 2 points.", "The absorption of a small sphere of it in water has no strong, clear peak between 0.5 and 5 eV, but rises to 74 μm² per μm³ by 5 eV. The sphere's plasmon needs ε₁ near −3.5 and a small ε₂.", "From 4.10 eV to 4.21 eV, ε₁ is negative for one polarisation and positive for another. But to count as hyperbolic it has to be larger in size than ε₂ in both, and no such range is 0.05 eV wide. Within that stretch it comes nearest at 4.14 eV, where ε is −0.53 + 13i across c and 0.64 + 14i along c."]}, "run_times": {"this_property": ["r²SCAN single point with independent-particle optics (10 atoms, 324 k-points, 162-point k-mesh for the optics, 181 bands, k·p interpolation between the k-points): 2.9 min on 4 vCPUs (AMD EPYC)."]}}